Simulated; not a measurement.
{"formula": "Fe3Pd8", "space_group": "C2/m", "property": "vacancy", "of": {"defect": "Fe vacancy", "site": ["Fe", "2a", 0, 0, 0], "charge": 0}, "method": {"name": "r²SCAN supercell, relaxed in a fixed cell", "program": "dft", "known_error": "In 25 pure metals the vacancy's energy was 0.3 eV from the measured one on average and up to 1.1 eV off; no alloy or metallic compound was checked, and of magnetic compounds only two oxides, whose O vacancies were 0.3 and 0.9 eV too high."}, "notes": ["It is in a ferromagnetic supercell of 66 atoms that repeats every 9.4 Å.", "In the compound the chemical potential of Fe is at most its element's, and wherever it is lower, the vacancy costs less by as much.", "An element's sites are numbered in the order in which the structure lists them.", "The remaining notes are on the crystal's structure and ground state.", "r²SCAN puts the magnetic metals Cr, Fe and Co too low in energy beside many of their compounds, so one that has been made can seem unstable, most of all where that element is among its competing phases.", "r²SCAN can give a metal moments that are too large, or that the real one lacks, and can choose the wrong order."], "values": {"formation_energy_with_its_atom_put_in_its_element_eV": 1.86, "the_same_with_no_atom_moved_eV": 1.89, "element_as": "ferromagnetic bcc Fe (space group Im-3m)", "change_of_net_moment_muB": -3.0}, "structure": {"cell": {"a": 8.65, "b": 3.795, "c": 9.992, "beta": 105.92}, "sites": [["Fe", "2a", 0, 0, 0], ["Fe", "4i", 0.0946, 0, 0.6388], ["Pd", "4i", 0.1837, 0, 0.2747], ["Pd", "4i", 0.2769, 0, 0.9103], ["Pd", "4i", 0.3691, 0, 0.5455], ["Pd", "4i", 0.4538, 0, 0.1829]], "relaxed_in": "r²SCAN", "starting_structure": "a calculated one from the Alexandria database"}, "ground_state": {"method": "r²SCAN", "program": "dft", "energy_above_hull_meV_per_atom": 7, "magnetic_order": "ferromagnetic"}, "notes_on_the_results": {"notes": ["Of the sites that DFT relaxed, the cheapest is Fe1.", "Relaxing moves the nearest atoms: 12 Pd by 0.01 Å inwards on average.", "A learned potential (PET-OMat) gave DFT its first guesses, and found no other low minimum by pushing the atoms around this vacancy. Also relaxed: Fe2, 0.06 eV higher (its largest move is Fe's 0.07 Å)."]}, "run_times": {"this_property": ["The learned potential PET-OMat, relaxations of a supercell with a vacancy (65 atoms, 2 defect positions): 33 s on 16 vCPUs (AMD EPYC).", "r²SCAN relaxation in a fixed cell, 3 runs (3×3×3 k-mesh, spin-polarised): from 91 s to 2.5 min (both of those: 65 atoms, 3 steps) on 16 vCPUs (AMD EPYC), summing to 6.3 min.", "r²SCAN single point, 5 runs (spin-polarised): from 84 s (65 atoms, 3×3×3 k-mesh) to 13 min (65 atoms, 150 k-points) on 16 vCPUs (AMD EPYC), summing to 27 min.", "r²SCAN single point (11 atoms, 162 k-points, spin-polarised): 61 s on 4 vCPUs (Intel Xeon Platinum 8175M).", "Together these used 9.0 vCPU-hours.", "Its runs, timed or not, include those on the perfect crystal, but not any shared ones behind its element's energy."]}}